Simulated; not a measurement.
{"material": "amorphous SiO₂/largely crystalline HfO₂ with an oxide layer of 50% Ta and 50% Tl", "family": "dipole layers between amorphous silica and largely crystalline hafnia", "design": {"dopant": "Tl", "codopant": "Ta", "share": 50}, "added_cations_1e14_per_cm2": {"Ta": 3.63, "Tl": 3.63}, "method": "Learned potentials made this structure. NEP89 quenched the two films, and PET-MAD relaxed them, and then, with every mass set to 25 u, melted the middle of the stack at 5000 K, held it at 3200 K for 4.5 ps, cooled it to 1400 K in 9 ps and then to 100 K, and relaxed it. r²SCAN at 500 eV (PAW, Γ point, dipole correction) then relaxed it for up to 12 steps, towards 0.12 eV/Å. Atoms tagged 0 stayed where the potentials put them, and those tagged 2 moved as one body. The undoped stacks' and crystalline oxides' values were calculated beforehand in the DFT code, with the same PAW files. A threshold shift is the vacuum step of a blank, which is the same stack with a layer of HfO₂, less this stack's.", "check_against_measurements": "This method missed its check: for six elements, differences between mean shifts were 0.32 V off, where 0.25 was allowed and predicting no change gives 0.44. That supports a large change's direction, and not its size. The other quantities are unchecked. No measured shift was compared for Tl.", "limits": "There is no silicon channel, gate metal or fixed charge, and the layer was put at the interface by hand. The potentials have no explicit long-range electrostatics. PET-MAD's energies favour large dipoles more than r²SCAN's do, so it probably exaggerates differences between layers. The slab's free faces can set its gap. The melt's height is fixed by an assumed volume for each oxide, which the added thickness mostly repeats.", "note": "This is one small glass. Its step scatters from glass to glass by 0.6 to 1.2 V, depending on the layer, so only the mean of many is a prediction. A state's shares are as the DFT code divides it among the atoms, and another division would give other shares.", "zero_of_the_shifts": "The blank only adds HfO₂ to HfO₂, which should shift nothing, yet its vacuum step lies 0.26 ± 0.05 V from that of the stack with no layer, for an unknown cause. So the zero of these shifts is unsure by about that much, and those from the blank were mostly more negative than the measured ones.", "threshold_shift_of_all_cells_V": {"mean": -0.627, "standard_error": 0.073, "cells": 128, "mean_from_the_stack_with_no_layer": -0.362}, "r2SCAN": {"vacuum_step_hafnia_less_silica_eV": -2.837, "slab_gap_eV": 2.486, "highest_filled_state_shares": {"O": 0.79, "Si": 0.04, "Hf": 0.0, "Ta": 0.01, "Tl": 0.17}, "lowest_empty_state_shares": {"O": 0.4, "Si": 0.0, "Hf": 0.6, "Ta": 0.0, "Tl": 0.0}, "threshold_shift_V": 0.913, "largest_force_left_eV_per_angstrom": 0.438, "dopants": {"Ta": {"effective_coordination_number": 4.57, "oxygen_bond_angstrom": 1.913, "share_of_its_oxygens_on_Si": 0.38, "share_of_its_oxygens_on_Hf": 0.38}, "Tl": {"effective_coordination_number": 2.44, "oxygen_bond_angstrom": 2.547, "share_of_its_oxygens_on_Si": 0.45, "share_of_its_oxygens_on_Hf": 0.45}}, "Si_O_Si_bridges": 43, "oxygens_on_one_Si": 10, "O_O_bonds": 0}, "structure_from_the_learned_potentials": {"cell_angstrom": [10.5, 10.5, 29.0], "elements": "O O O O O Si O Si O O O O Si O Si O Si O Si O O O O Si O Si Si Si O Si O O O Si O Si Si O Si Si O O Si O O Si O Si O O O O O O O Si Si O O O O Si O O O O O O Si O O Si O O O O Hf O Hf Hf Hf Hf O O O O O O O Hf O O O O O O Hf O Hf Hf O O O O O O Hf O O O O Hf O Hf O O O Hf O Hf O O O O Hf O O O O O Hf Hf Hf O O Hf Hf O O Hf O Hf Hf Hf O Ta Ta O Tl O O O O O O O O Ta Ta O Tl Tl Tl O", "tags": "11101000101010011001111111101001000111111101001000110011101000000100001011211122222121222121112122121111212211212121222222112212221211111211211211111111111111111111", "positions_angstrom": [[3.725, 2.496, 14.203], [2.348, 7.673, 9.639], [4.801, 4.908, 14.69], [7.817, 4.798, 7.806], [2.016, 1.163, 11.645], [1.522, 1.25, 6.055], [5.402, 3.393, 7.549], [4.64, 0.647, 6.186], [4.701, 4.154, 12.182], [2.52, 8.545, 5.235], [4.155, 4.747, 9.599], [1.077, 5.396, 6.536], [4.268, 0.739, 9.217], [9.558, 6.74, 7.767], [8.636, 4.002, 6.65], [9.293, 1.045, 8.879], [6.471, 10.374, 11.34], [3.071, 0.876, 5.941], [10.462, 2.067, 8.408], [6.538, 8.758, 11.067], [2.106, 8.953, 11.923], [7.486, 6.749, 9.521], [2.725, 2.461, 16.748], [9.899, 6.738, 12.58], [8.65, 9.027, 9.533], [2.107, 7.462, 11.222], [7.856, 7.974, 10.492], [1.106, 8.886, 5.952], [0.08, 10.216, 10.744], [4.436, 5.568, 5.554], [0.708, 10.421, 5.492], [0.716, 2.569, 9.751], [4.964, 9.688, 5.552], [10.241, 6.297, 6.348], [1.336, 2.779, 5.449], [4.85, 3.631, 13.747], [3.631, 4.791, 11.138], [7.976, 0.473, 11.086], [2.767, 1.75, 15.291], [9.144, 10.463, 10.062], [3.26, 6.326, 11.625], [9.5, 5.099, 9.835], [2.011, 4.146, 6.082], [8.733, 7.586, 11.812], [1.316, 8.785, 7.579], [4.153, 4.334, 8.034], [3.42, 2.075, 9.604], [5.995, 3.208, 6.024], [0.04, 7.7, 5.57], [4.352, 5.691, 7.175], [0.725, 6.756, 11.64], [9.401, 5.32, 13.092], [7.597, 3.036, 5.919], [9.241, 5.176, 5.68], [3.108, 10.11, 9.247], [2.112, 2.367, 10.556], [1.16, 10.3, 11.943], [9.753, 3.099, 7.391], [0.321, 10.48, 13.314], [5.626, 4.54, 5.16], [3.855, 8.33, 7.474], [4.02, 8.399, 5.844], [4.667, 7.1, 5.108], [5.421, 1.825, 5.42], [1.115, 1.322, 7.6], [5.407, 0.523, 10.318], [2.792, 3.655, 7.435], [5.012, 0.698, 7.77], [2.661, 8.774, 8.496], [3.067, 4.83, 5.04], [2.337, 3.811, 11.259], [8.626, 5.834, 8.735], [0.526, 5.747, 18.36], [4.115, 0.381, 18.233], [2.294, 2.086, 23.959], [10.39, 7.559, 13.979], [3.986, 9.519, 19.765], [3.985, 5.906, 18.353], [7.544, 8.484, 23.532], [2.292, 5.898, 22.437], [0.543, 8.485, 23.535], [0.544, 3.233, 23.534], [7.544, 7.011, 22.144], [9.248, 0.422, 20.252], [0.543, 9.735, 21.95], [4.532, 2.834, 18.961], [0.544, 1.762, 22.144], [5.794, 7.339, 23.958], [0.544, 4.485, 21.951], [5.922, 6.896, 18.251], [9.291, 9.778, 23.905], [6.039, 0.223, 12.842], [2.29, 5.743, 20.308], [9.576, 1.846, 16.506], [9.292, 2.086, 23.958], [9.601, 3.246, 19.496], [4.044, 8.484, 23.535], [7.542, 1.761, 22.144], [5.874, 1.458, 18.221], [5.793, 5.897, 22.436], [1.219, 1.948, 14.771], [2.13, 3.286, 19.635], [5.831, 5.318, 20.224], [5.586, 8.256, 19.758], [2.293, 7.337, 23.96], [9.279, 6.931, 16.484], [5.792, 0.648, 22.434], [9.293, 7.337, 23.959], [5.817, 0.328, 20.23], [2.226, 8.396, 19.977], [4.041, 4.483, 21.953], [0.531, 9.637, 19.798], [7.543, 9.734, 21.948], [2.201, 7.063, 18.402], [4.041, 9.734, 21.951], [3.128, 0.178, 15.519], [2.291, 9.779, 23.908], [2.292, 0.648, 22.435], [0.544, 7.012, 22.145], [9.293, 0.649, 22.433], [5.793, 2.088, 23.959], [5.792, 4.529, 23.91], [7.605, 0.253, 18.224], [9.264, 5.685, 20.307], [7.543, 3.233, 23.535], [4.043, 1.761, 22.145], [7.581, 5.6, 18.261], [4.043, 7.01, 22.148], [7.541, 4.484, 21.951], [2.29, 4.528, 23.911], [7.68, 4.375, 19.82], [9.293, 5.898, 22.435], [7.51, 9.49, 19.821], [5.509, 7.612, 16.522], [7.321, 2.718, 18.842], [2.546, 1.674, 18.542], [3.95, 4.514, 19.815], [9.293, 4.527, 23.908], [2.396, 0.421, 20.298], [9.18, 1.565, 18.438], [5.794, 9.779, 23.907], [0.577, 4.513, 19.886], [9.278, 7.018, 18.597], [4.043, 3.233, 23.535], [6.241, 2.779, 13.79], [6.522, 1.023, 14.548], [0.172, 7.881, 15.799], [10.475, 9.777, 15.932], [8.615, 3.692, 11.386], [8.372, 0.92, 14.349], [0.396, 8.335, 18.121], [3.46, 8.561, 17.782], [6.137, 1.788, 16.293], [9.345, 8.42, 20.108], [1.742, 7.048, 16.317], [0.65, 0.768, 18.475], [7.602, 8.111, 18.333], [4.197, 9.02, 15.933], [10.202, 0.837, 14.97], [3.623, 8.043, 14.571], [2.307, 5.313, 14.47], [5.791, 6.982, 13.758], [8.181, 4.658, 15.142], [5.763, 9.93, 15.31]]}, "structure_after_r2SCAN": {"cell_angstrom": [10.5, 10.5, 29.0], "elements": "O O O O O Si O Si O O O O Si O Si O Si O Si O O O O Si O Si Si Si O Si O O O Si O Si Si O Si Si O O Si O O Si O Si O O O O O O O Si Si O O O O Si O O O O O O Si O O Si O O O O Hf O Hf Hf Hf Hf O O O O O O O Hf O O O O O O Hf O Hf Hf O O O O O O Hf O O O O Hf O Hf O O O Hf O Hf O O O O Hf O O O O O Hf Hf Hf O O Hf Hf O O Hf O Hf Hf Hf O Ta Ta O Tl O O O O O O O O Ta Ta O Tl Tl Tl O", "tags": "11101000101010011001111111101001000111111101001000110011101000000100001011211122222121222121112122121111212211212121222222112212221211111211211211111111111111111111", "positions_angstrom": [[4.14, 2.252, 14.055], [2.386, 7.661, 9.626], [4.717, 4.868, 14.581], [7.817, 4.798, 7.806], [2.097, 1.182, 11.574], [1.522, 1.25, 6.055], [5.402, 3.393, 7.549], [4.64, 0.647, 6.186], [4.725, 4.166, 12.065], [2.52, 8.545, 5.235], [4.137, 4.797, 9.576], [1.077, 5.396, 6.536], [4.274, 0.74, 9.205], [9.558, 6.74, 7.767], [8.636, 4.002, 6.65], [9.285, 1.069, 8.866], [6.497, 10.399, 11.315], [3.071, 0.876, 5.941], [10.462, 2.067, 8.408], [6.573, 8.781, 11.067], [2.132, 8.988, 11.886], [7.52, 6.77, 9.55], [2.972, 2.605, 16.444], [10.006, 6.951, 12.594], [8.662, 9.054, 9.488], [2.148, 7.492, 11.202], [7.902, 8.014, 10.478], [1.106, 8.886, 5.952], [0.11, 10.238, 10.69], [4.436, 5.568, 5.554], [0.708, 10.421, 5.492], [0.749, 2.586, 9.727], [4.964, 9.688, 5.552], [10.241, 6.297, 6.348], [1.336, 2.779, 5.449], [4.965, 3.656, 13.594], [3.619, 4.832, 11.098], [7.997, 0.497, 11.055], [2.933, 1.739, 15.068], [9.157, 10.48, 10.033], [3.279, 6.349, 11.636], [9.468, 5.082, 9.848], [2.011, 4.146, 6.082], [8.827, 7.754, 11.809], [1.316, 8.785, 7.579], [4.153, 4.334, 8.034], [3.465, 2.114, 9.562], [5.995, 3.208, 6.024], [0.04, 7.7, 5.57], [4.352, 5.691, 7.175], [0.76, 6.784, 11.581], [9.495, 5.61, 13.253], [7.597, 3.036, 5.919], [9.241, 5.176, 5.68], [3.098, 10.123, 9.244], [2.16, 2.397, 10.503], [1.213, 10.346, 11.859], [9.753, 3.099, 7.391], [0.39, 10.613, 13.228], [5.626, 4.54, 5.16], [3.855, 8.33, 7.474], [4.02, 8.399, 5.844], [4.667, 7.1, 5.108], [5.421, 1.825, 5.42], [1.115, 1.322, 7.6], [5.4, 0.525, 10.323], [2.792, 3.655, 7.435], [5.012, 0.698, 7.77], [2.661, 8.774, 8.496], [3.067, 4.83, 5.04], [2.336, 3.838, 11.239], [8.626, 5.834, 8.735], [0.896, 6.203, 18.105], [4.397, 0.754, 18.034], [2.614, 2.532, 23.722], [10.688, 7.897, 13.828], [4.366, 9.939, 19.575], [4.269, 6.213, 18.094], [7.864, 8.93, 23.295], [2.612, 6.343, 22.2], [0.863, 8.931, 23.298], [0.864, 3.679, 23.297], [7.864, 7.456, 21.907], [9.572, 0.89, 20.031], [0.863, 10.181, 21.713], [4.78, 3.212, 18.721], [0.864, 2.208, 21.908], [6.115, 7.784, 23.721], [0.864, 4.931, 21.715], [6.147, 7.378, 18.014], [9.611, 10.224, 23.669], [6.108, 0.279, 12.824], [2.612, 6.196, 20.083], [9.825, 2.319, 16.258], [9.612, 2.532, 23.721], [9.895, 3.746, 19.17], [4.364, 8.929, 23.299], [7.862, 2.207, 21.907], [6.154, 1.868, 17.996], [6.113, 6.343, 22.199], [1.45, 2.134, 14.474], [2.41, 3.749, 19.335], [6.126, 5.749, 19.993], [6.009, 8.7, 19.656], [2.613, 7.783, 23.724], [9.775, 7.312, 16.279], [6.112, 1.094, 22.197], [9.613, 7.782, 23.723], [6.129, 0.777, 20.015], [2.56, 8.864, 19.764], [4.361, 4.929, 21.716], [0.842, 10.102, 19.56], [7.863, 10.18, 21.712], [2.561, 7.516, 18.255], [4.361, 10.179, 21.714], [3.068, 0.142, 15.371], [2.611, 10.224, 23.672], [2.613, 1.094, 22.198], [0.864, 7.457, 21.908], [9.613, 1.095, 22.196], [6.113, 2.534, 23.722], [6.113, 4.975, 23.674], [7.91, 0.691, 18.005], [9.585, 6.152, 20.059], [7.863, 3.679, 23.298], [4.364, 2.207, 21.909], [7.855, 6.068, 18.035], [4.363, 7.456, 21.911], [7.861, 4.93, 21.714], [2.61, 4.974, 23.674], [7.982, 4.836, 19.564], [9.614, 6.344, 22.199], [7.818, 9.914, 19.58], [5.807, 7.736, 16.147], [7.584, 3.146, 18.662], [2.859, 2.079, 18.322], [4.252, 4.905, 19.573], [9.613, 4.973, 23.671], [2.702, 0.866, 20.074], [9.466, 2.021, 18.198], [6.114, 10.225, 23.671], [0.882, 4.975, 19.63], [9.57, 7.475, 18.337], [4.363, 3.679, 23.299], [6.485, 3.041, 13.54], [6.59, 1.306, 14.396], [0.57, 8.372, 15.59], [10.438, 10.16, 15.826], [9.445, 3.606, 11.583], [8.441, 1.127, 14.254], [0.769, 8.77, 17.931], [4.176, 8.753, 17.782], [6.389, 2.221, 16.101], [9.64, 8.878, 19.843], [2.342, 7.854, 16.11], [0.932, 1.205, 18.25], [7.884, 8.557, 18.037], [4.384, 9.074, 15.642], [10.305, 1.17, 14.752], [4.132, 8.24, 14.087], [2.415, 5.407, 14.656], [6.031, 6.882, 13.494], [8.275, 4.862, 15.186], [5.788, 10.319, 15.376]]}, "run_times": ["melt and quench of 2 cells with the learned potential PET-MAD, 64 runs (164 atoms): 2,117 to 5,622 s each on 4 vCPUs (AMD EPYC, Intel Xeon).", "r²SCAN relaxation, 128 runs (164 atoms): 115 to 777 s each on 16 vCPUs (AMD EPYC, Intel Xeon).", "HSE06 single point, 4 runs (164 atoms): 643 to 810 s each on 16 vCPUs (AMD EPYC)."]}